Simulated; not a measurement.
{"formula": "MnNpSe4", "space_group": "P2/m", "property": "relaxed structure and formation energy", "method": {"name": "r²SCAN+rVV10", "program": "dft", "known_error": "On compounds of Pa to Cm in our tests, with or without rVV10, it missed over 50 measured formation enthalpies by 0.07 to 0.08 eV per atom and 147 volumes by 2.2% on average."}, "notes": ["A learned potential took the relaxation's first steps, and DFT finished it. No distortion of lower symmetry was looked for, except any that an order of spins or orbitals brings, so the crystal may be unstable against one.", "The values with spin–orbit coupling rest on a further run, with no atom moved and the spins started along c. All the others leave it out. With Pa to Cm we haven't tested the coupling's effect on the formation energy against measurement, and it can differ much between functionals and between programs.", "The hull is built from a list of measured and predicted phases of these elements, in the same method. Most of those were relaxed by a learned potential and then loosely by DFT, which in a few left the potential's cell as it was.", "In our tests the cohesive energies of 22 transition metals missed by 0.4 eV per atom on average, and a compound carries its elements' errors in proportion.", "In our tests the cohesive energies of Th to Cm missed by up to 1 eV per atom.", "A label such as Se1 counts that element's sites, in the structure's order.", "Our list of phases has no other structure of this formula, so none was compared.", "A partly filled 5f shell has several states in r²SCAN, and a calculation can end in one that is up to 0.1 eV per atom above the lowest, with another gap and another ranking of the magnetic orders.", "The moments on neptunium are the spins alone, without the orbital moment, which opposes the spin and is usually as large or larger. The real moments on neptunium, and their order, may be quite different, or they may vanish.", "Neptunium has no stable isotope, so this crystal is radioactive.", "With spin–orbit coupling a gap in r²SCAN+rVV10 is usually too narrow, so it needn't be nearer the real one than the gap without.", "r²SCAN+rVV10 can choose the wrong magnetic order, or give one to a crystal that really has none."], "structure": {"cell": {"a": 6.494, "b": 3.879, "c": 6.022, "beta": 89.82}, "sites": [["Mn", "1a", 0, 0, 0], ["Np", "1e", 0.5, 0.5, 0], ["Se", "2m", 0.3047, 0, 0.2621], ["Se", "2n", 0.1366, 0.5, 0.7615]], "relaxed_in": "r²SCAN+rVV10", "before_relaxation": {"source": "a calculated one from the Alexandria database", "space_group": "P2/m", "cell": {"a": 6.402, "b": 3.891, "c": 6.556, "beta": 90.45}, "sites": [["Mn", "1a", 0, 0, 0], ["Np", "1e", 0.5, 0.5, 0], ["Se", "2m", 0.3123, 0, 0.2412], ["Se", "2n", 0.143, 0.5, 0.7753]]}}, "values": {"formation_energy_eV_per_atom": -1.034, "energy_above_hull_meV_per_atom": 130, "cohesive_energy_eV_per_atom": 4.23, "band_gap_eV": 0.13, "gap_is_direct": false, "least_direct_gap_eV": 0.17, "density_g_per_cm3": 6.65, "volume_Å3_per_atom": 25.28, "magnetic_order": "ferromagnetic", "kind_of_order_is_decided_in_this_method": true, "net_moment_μB_per_formula_unit": 6.0, "formation_energy_with_spin_orbit_eV_per_atom": -1.033, "band_gap_with_spin_orbit_eV": 0.0, "dimensions_of_bonding": 2, "is_polar": false, "nearest_neighbours_Å": {"Mn–Se": 2.54, "Np–Se": 2.77}, "neighbours": {"Mn": "6 Se (2 at 2.54 and 4 at 2.57 Å) [MnSe₆ octahedron, angles 82 to 98°]", "Np": "6 Se (2 at 2.77 and 4 at 2.80 Å) [NpSe₆ octahedron, angles 85 to 95°]", "Se1": "1 Mn at 2.54 Å and 2 Np at 2.80 Å", "Se2": "2 Mn at 2.57 Å and 1 Np at 2.77 Å"}, "shortest_distances_of_other_pairs_Å": {"Mn–Np": 3.78, "Mn–Mn": 3.88, "Np–Np": 3.88}, "lowest_mixture_of_other_formulas": [{"formula": "MnSe2", "space_group": "P-3m1", "share_of_atoms": 0.5, "formation_energy_eV_per_atom": -0.685, "structure_is_by_analogy": true}, {"formula": "NpSe2", "space_group": "Pbcm", "share_of_atoms": 0.5, "formation_energy_eV_per_atom": -1.643, "structure_is_by_analogy": true}], "energy_above_that_mixture_meV_per_atom": 130}, "notes_on_the_results": {"notes": ["Through its 6 Se, Mn shares edges with 2 Mn and 4 Np. Through its 6 Se, Np shares edges with 4 Mn and 2 Np.", "The strongest bonds, judged by their lengths, form layers, and the shortest contact between those is Se–Se at 3.62 Å.", "The formation energy is relative to antiferromagnetic δ-Mn (lower in r²SCAN+rVV10 than its usual form), α-Np and trigonal Se.", "The MnSe₂ in the mixture lies 50 meV per atom below a measured form, which is in space group Pa-3 (COD 1010097).", "The band gap is indirect, from a point near k = (0.13, 0, −0.37) to a point near k = (0.36, 0, −0.31). At their nearest, the two edges' k-points lie 0.23 Å⁻¹ apart. Both edges of the gap belong to the majority spin. The least direct gap within one spin lies at a point near k = (0.36, 0, −0.29). r²SCAN puts the filled 5f levels of neptunium too high and the empty ones too low, so the real gap may be much wider than r²SCAN's. Here k is in the reciprocal axes of the conventional cell.", "With spin–orbit coupling it has no gap, as the valence and conduction bands, of both spins together, touch."]}, "run_times": {"relaxation_and_ground_state": ["The learned potential PET-OMat, first guess at the structure, which DFT may not use (6 atoms): 9 s on 4 vCPUs (AMD EPYC).", "r²SCAN+rVV10 single point, 15 runs (spin-polarised): from 50 s (6 atoms, 80 k-points, light settings) to 4.8 min (12 atoms, 40 k-points, light settings) on 4 vCPUs (Intel Xeon), summing to 42 min.", "r²SCAN+rVV10 single point, 7 runs (spin-polarised): from 22 s (12 atoms, 48 k-points, light settings) to 2.6 min (12 atoms, 96 k-points, light settings) on 16 vCPUs, summing to 7.4 min.", "r²SCAN+rVV10 relaxation, 4 runs (spin-polarised): from 67 s (6 atoms, 240 k-points, 4 steps) to 3.9 min (6 atoms, 128 k-points, 12 steps) on 16 vCPUs, summing to 8.4 min.", "r²SCAN+rVV10 single point with band energies, 4 runs (6 atoms, 240 k-points, spin-polarised): from 73 s (bands at 10 k-points) to 3.8 min (bands at 75 k-points) on 16 vCPUs, summing to 11 min.", "r²SCAN+rVV10 single point with band energies (6 atoms, 80 k-points, bands at 18 k-points, spin-polarised): 4.3 min on 4 vCPUs (Intel Xeon).", "r²SCAN+rVV10+SOC single point with band energies (6 atoms, 80 k-points, bands at 18 k-points): 69 s on 16 vCPUs (Intel Xeon).", "Together these used 11 vCPU-hours."]}}